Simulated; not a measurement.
{"formula": "Cu2CdSiS4", "space_group": "Pmn2_1", "property": "pair of antisites", "of": {"defect": "Cd and Cu on each other's sites", "charge": 0}, "method": {"name": "r²SCAN supercell, relaxed in a fixed cell", "program": "dft", "known_error": "It wasn't checked against measurement; in seven tests a larger cell changed it by up to 0.34 eV, and may change it by more where the two atoms aren't neighbours or leave their sites."}, "notes": ["Two nearby atoms of unlike elements, from among Cd, Cu and Si, were exchanged in a supercell of 64 atoms that repeats every 11.8 Å, and all atoms were relaxed in the fixed cell.", "Only the neutral defect was calculated, though in a crystal with a gap a charged one may cost less.", "The remaining notes are on the crystal's structure and ground state.", "r²SCAN puts Cu's and Ag's filled d levels too high, so such a compound's gap is typically 0.6 to 1.1 eV too narrow, and can close."], "structure": {"cell": {"a": 7.611, "b": 6.44, "c": 6.239}, "sites": [["Cu", "4b", 0.2484, 0.1752, 0], ["Cd", "2a", 0, 0.3468, 0.4969], ["Si", "2a", 0, 0.6809, 0.9934], ["S", "2a", 0, 0.359, 0.9042], ["S", "2a", 0, 0.7086, 0.3361], ["S", "4b", 0.2238, 0.8405, 0.8653]], "relaxed_in": "r²SCAN", "starting_structure": "a calculated one from the Materials Project"}, "values": {"energy_to_exchange_two_nearby_atoms_eV": 0.43}, "ground_state": {"method": "r²SCAN", "program": "dft", "energy_above_hull_meV_per_atom": 0, "magnetic_order": "none"}, "notes_on_the_results": {"notes": ["The cheapest pair is Cd–Cu (3.63 Å), whose exchange takes 0.43 eV.", "The mean distance to the atoms that were nearest to each site goes from 2.55 to 2.35 Å with Cu on Cd's site (4 S) and from 2.30 to 2.51 Å with Cd on Cu's site (4 S).", "The crystal's gap in r²SCAN is 1.44 eV, and the swap leaves no level deep in it, and no free electrons or holes.", "A learned potential (PET-OMat) gave DFT its first guesses, and found no other low minimum by pushing the atoms around this pair, leaving aside any in which it goes back. Also relaxed: Cd–Cu (3.87 Å), 0.01 eV higher; Cd–Cu (3.80 Å), 0.01 eV higher; Cd–Cu (3.83 Å), 0.02 eV higher. Further pairs were relaxed only with that potential, which puts Cd–Si (3.81 Å), Cd–Si (3.77 Å), Cu–Si (3.81 Å) and 3 more higher, though it can misrank them."]}, "run_times": {"this_property": ["The learned potential PET-OMat, relaxations of a supercell with an antisite pair (64 atoms, 10 defect positions): 30 s on 16 vCPUs (Intel Xeon).", "r²SCAN relaxation in a fixed cell, 5 runs (64 atoms, 8 k-points): from 26 s to 97 s (both of those: 4 steps) on 16 vCPUs (AMD EPYC), summing to 3.9 min.", "r²SCAN single point, 12 runs (64 atoms): from 39 s to 74 s (both of those: 8 k-points, spin-polarised) on 16 vCPUs (AMD EPYC), summing to 9.7 min.", "r²SCAN single point, 2 runs (16 atoms): 10 s (32 k-points) and 16 s (64 k-points) on 4 vCPUs (AMD EPYC).", "Together these used 3.8 vCPU-hours.", "Its runs, timed or not, include those on the perfect crystal."]}}